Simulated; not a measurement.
{"formula": "Cr2CoNi6", "space_group": "Fmmm", "property": "magnetic moments under pressure", "method": {"name": "r²SCAN, from cells of slightly less and more volume with the shape and atoms relaxed, at 0 K", "program": "dft", "known_error": "In our tests of r²SCAN on three strongly magnetic metals, the net moment's fall with pressure was within 12% of the measured one in two of them, but three times too small in YFe₂, and in 29 crystals whose d ln m/d ln V was 1 or more, another meta-GGA found no magnetic order in half, and typically differed by a factor of two in the rest."}, "notes": ["The remaining notes are on the crystal's structure and ground state.", "r²SCAN puts the magnetic metals Cr, Fe and Co too low in energy beside many of their compounds, so one that has been made can seem unstable, most of all where that element is among its competing phases.", "r²SCAN can give a metal moments that are too large, or that the real one lacks, and can choose the wrong order."], "caution": "The crystal's structure or ground state is in some doubt; see the notes after the results.", "values": {"log_moment_slope_with_log_volume": 1.95, "hydrostatic_bulk_modulus_GPa": 177}, "structure": {"cell": {"a": 3.491, "b": 10.65, "c": 10.657}, "sites": [["Cr", "8h", 0, 0.3327, 0], ["Co", "4a", 0, 0, 0], ["Ni", "8i", 0, 0, 0.3328], ["Ni", "16m", 0, 0.1654, 0.169]], "relaxed_in": "r²SCAN", "starting_structure": "a calculated one from the Alexandria database"}, "ground_state": {"method": "r²SCAN", "program": "dft", "energy_above_hull_meV_per_atom": 74, "magnetic_order": "ferrimagnetic"}, "notes_on_the_results": {"notes": ["With 2% less and more volume (steps of 0.02 in ln V), and the shape and atoms relaxed, in the same magnetic order, the pressure changes by +3.72 and −3.37 GPa, which is a bulk modulus of 177 GPa. Each 1% of volume changes a by 0.36%, b by 0.37% and c by 0.27%.", "The integral of the spin density's size, which is 1.16 μB per atom, changes by −3.95% when squeezed and by +3.86% when stretched, so d ln m/d ln V is 1.95. The net moment changes by −0.132 and +0.138 μB per formula unit.", "The remaining notes are on the crystal's structure and ground state.", "In its magnetic order, a distortion shifts atoms by up to 0.03 Å, which is averaged out in the structure that is given."]}, "run_times": {"this_property": ["r²SCAN relaxation in a fixed cell, 6 runs (9 atoms, 900 k-points, spin-polarised): from 28 s (3 steps) to 2.1 min (4 steps) on 16 vCPUs, summing to 6.8 min."]}}